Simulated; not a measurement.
{"formula": "CaAl2Ge2O8", "space_group": "P-3", "property": "electric field gradients and quadrupole couplings", "method": {"name": "r²SCAN", "program": "dft", "known_error": "In our tests on 74 crystals, 83 quadrupole couplings of various elements lay typically 10% from the measured ones, and within 25% four times in five, though small ones can be far off."}, "notes": ["The gradients are for atoms at rest. Vzz is the tensor's principal value of largest size. A coupling is the size of eQVzz/h, for the isotope's tabulated quadrupole moment Q (Stone, IAEA, INDC(NDS)-0833, 2021). A site's number counts its element's sites in the structure's order.", "The remaining notes are on the crystal's structure and ground state.", "The gap in r²SCAN is typically 20 to 30% too narrow, by our tests."], "structure": {"cell": {"a": 5.232, "c": 7.496}, "sites": [["Ca", "1a", 0, 0, 0], ["Al", "2d", "1/3", "2/3", 0.2737], ["Ge", "2d", "1/3", "2/3", 0.727], ["O", "2d", "1/3", "2/3", 0.5005], ["O", "6g", 0.0009, 0.3747, 0.8121]], "relaxed_in": "r²SCAN", "starting_structure": "a calculated one, made by putting other elements into a structure from the Materials Project or the Crystallography Open Database and relaxing it with the learned potential PET-OMat"}, "values": {"sites": {"Ca": {"Vzz_1e21_V_per_m2": -0.49, "asymmetry": 0.0, "isotope": "43Ca", "quadrupole_coupling_size_MHz": 0.488, "highest_NQR_line_MHz": 0.105}, "Al": {"Vzz_1e21_V_per_m2": -0.66, "asymmetry": 0.0, "Vzz_axis": "along c (towards a neighbouring O)", "isotope": "27Al", "quadrupole_coupling_size_MHz": 2.33, "highest_NQR_line_MHz": 0.699}, "Ge": {"Vzz_1e21_V_per_m2": -3.49, "asymmetry": 0.0, "isotope": "73Ge", "quadrupole_coupling_size_MHz": 16.6, "highest_NQR_line_MHz": 2.76}, "O1": {"Vzz_1e21_V_per_m2": 11.3, "asymmetry": 0.0, "isotope": "17O", "quadrupole_coupling_size_MHz": 7.0, "highest_NQR_line_MHz": 2.1}, "O2": {"Vzz_1e21_V_per_m2": 8.65, "asymmetry": 0.61, "isotope": "17O", "quadrupole_coupling_size_MHz": 5.35, "highest_NQR_line_MHz": 1.51}}}, "ground_state": {"method": "r²SCAN", "program": "dft", "energy_above_hull_meV_per_atom": 42, "magnetic_order": "none"}, "notes_on_the_results": {"notes": ["By Löwdin's projections, Al's p orbital along the axis of Vzz holds 0.40 electrons, and the two across it 0.39 each on average. These counts move charge from anions to cations, so they compare only between sites with like neighbours, and to about 0.03 electron. In our tests an imbalance of under 0.2 electron followed the gradient poorly."]}, "run_times": {"this_property": ["r²SCAN single point with electric field gradients (13 atoms, 192 k-points): 9 s on 4 vCPUs (AMD EPYC).", "r²SCAN single point (13 atoms, 192 k-points): 11 s on 4 vCPUs (AMD EPYC).", "Together these used 80 vCPU-seconds."]}}